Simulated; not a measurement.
{"step": "H in the O vacancy + H on a nearby anion → the vacancy + H₂, in a cell of charge +2", "site": "a vacancy of O", "place": "0.6 Å into the amorphous In₃GaZn₂O₈ from interface 2, amorphous In₃GaZn₂O₈ over amorphous Al₂O₃", "stack": "amorphous Al₂O₃ on amorphous In₃GaZn₂O₈", "series": ["the reactions of one O vacancy (at O135, a vacancy of O) in a stack of amorphous Al₂O₃ on amorphous In₃GaZn₂O₈, by the reagent", "the step H in the O vacancy + H on a nearby anion → the vacancy + H₂, in a cell of charge +2, at the O vacancy of amorphous In₃GaZn₂O₈ in a stack of amorphous Al₂O₃ on amorphous In₃GaZn₂O₈, by its depth at interface 2, amorphous In₃GaZn₂O₈ over amorphous Al₂O₃", "H in the O vacancy + H on a nearby anion → the vacancy + H₂, in a cell of charge +2, at the vacancy that O135 leaves in a stack of amorphous Al₂O₃ on amorphous InGa₃Zn₂O₈, and in stacks made from the same glass, by the channel's share of In among In and Ga"], "model": "The clean cell has 270 atoms and is 11.0 × 11.0 Å in the plane. It repeats 15 Å of amorphous In₃GaZn₂O₈ and 12 Å of amorphous Al₂O₃, with no vacuum. The periodic stack has 15 Å of amorphous In₃GaZn₂O₈ and 12 Å of amorphous Al₂O₃, with two abrupt interfaces and no hydrogen. Both glasses were melted and quenched together, with walls to keep their cations from mixing, on the learned potential NEP89, and then annealed on the learned potential PET-MAD, while a restraint kept the layers from polarising along the normal. This one was chosen from 8 that r²SCAN relaxed, by their energies, gaps, built-in fields and odd coordinations. It was quenched as InGaZnO₄, and In then replaced half of the Ga, evenly in depth and on the sites with more neighbours. r²SCAN aged it by keeping whichever of 882 local disturbances lowered it, and relaxed its atoms and its period at a fixed area. The glass rearranged on that replacement, with atoms moving by up to 2.1 Å, so a site may have other neighbours than in the InGaZnO₄ stack. It is one model of many possible local structures.", "method": "Plane-wave PAW DFT in our DFT code, with waves that fade out about a cutoff of 510 eV and end at 561, the one k-point (¼, ¼, ¼) and 0.01 eV of Gaussian smearing. A model of springs sketched routes for this step, with its possible partners and the sides from which they meet. A learned potential followed those, and proposed 4 routes. The meta-GGA r²SCAN took a single point at each one's top, and relaxed the ends of the lowest 2, with all atoms free in a fixed lattice. It ran a climbing-image nudged elastic band of five inner images on 1 of them. The screened hybrid HSE06 then relaxed that route's ends and band again. The values in the double range-separated hybrid HISS are single points on HSE06's structures. A charge's periodic images are removed by this study's own solution of Komsa and Pasquarello's model for layered dielectrics. A band edge is the bulk's in the same functional, lined up by the potential in its layer. Every functional's start, top and end were solved with a search for lower electronic states. This is one step at one site of one model, and another mechanism can be lower. The energies have no vibrations, tunnelling or temperature.", "known_errors": "Against 10 measured activation energies of H₂'s reaction with dangling bonds and of the H's loss, with zero-point terms, HSE06 was 0.35 eV off on average (16% of their size). That missed our marks, but beat predicting no change between like cases. The others' mean misses were: HISS 0.36 eV (17%), r²SCAN 0.39 eV (18%). At the Si and Ge of a channel, its barriers counted from H₂ in the gas were on average 0.33 eV too low (21%), and its energies to free an H atom 0.48 eV too high (18%). Some of the measured barriers count from H₂ dissolved in the oxide, which could move that first error by 0.1 eV (6%) either way. Those are all in Si, SiGe, SiC or SiO₂, and no other material's, passivant's or step's energy was checked. In 162 cases drawn at random, a wider search from another seed found a top over 0.1 eV lower in r²SCAN for 11, by up to 1.05 eV (65% of its barrier). In 124 cases, VASP's r²SCAN barrier on the same structures differed by 0.01 eV on average (0.9%).", "notes": ["In HSE06 the end lies under 0.03 eV below the top, and so is hardly a minimum.", "In r²SCAN the end reacted as it relaxed, so it was relaxed again with Al181–H271, Ga5–H271 and In32–H271 held apart, at about a learned potential's distance. It is no minimum, and energies that count from it depend on that distance.", "In r²SCAN the program warned that the band's barrier is doubtful.", "In r²SCAN no point of the path is higher than its end, which stands for the top.", "In r²SCAN another route's start, with the reactants placed otherwise, lies 0.19 eV under this one's, so the barrier from there is that much higher.", "The two paths differ in whether In32–H271 and O73–Al181 change, so some of the functionals' spread may come from that."], "conventions": "The reaction energy is the end's less the start's. Each is this route's own local minimum, with the reactants or the products side by side, and their lowest form can lie well under it. Atoms keep their numbers in the clean stack, but for added ones and the site's own H, which follow those, and z runs across the layers. Each near atom is given in one periodic image, so a bond may cross the cell's edge. An IAO charge is an atom's charge in our DFT code's intrinsic atomic orbitals. This thin cell's gap is wider than the bulk's, so it can hold a carrier on atoms that it would leave in a thick layer.", "bonds_in_HSE06": {"broken": ["In32–H271", "O121–H272", "Al181–H271"], "formed": ["In34–O121", "H271–H272"]}, "barrier_eV": {"HSE06": 1.16, "HISS": 1.3, "r²SCAN": 1.03}, "reverse_barrier_eV": {"HSE06": 0.0, "HISS": 0.02, "r²SCAN": 0.0}, "reaction_energy_eV": {"HSE06": 1.15, "HISS": 1.28, "r²SCAN": 1.03}, "agreement_of_the_functionals": {"spread_of_the_barrier": "0.27 eV, or 23% of HSE06's barrier", "all_give_the_reaction_energy_one_sign": true}, "paths": {"HSE06": {"distance_along_it_angstrom": [0.0, 0.45, 0.87, 1.32, 1.86, 2.27, 2.6], "uncorrected_energy_eV": [0.0, 0.0, 0.03, 0.18, 0.99, 1.16, 1.16], "lengths_angstrom": {"Ga5–H271": [2.88, 2.9, 2.94, 3.0, 3.0, 3.12, 3.3], "In32–H271": [2.05, 2.07, 2.11, 2.3, 2.55, 2.59, 2.6], "In34–O121": [3.26, 3.23, 3.08, 2.85, 2.66, 2.53, 2.44], "O121–H272": [0.97, 0.97, 0.97, 0.99, 1.29, 1.74, 1.95], "Al181–H271": [1.71, 1.71, 1.71, 1.7, 1.86, 2.02, 2.14], "H271–H272": [1.81, 1.78, 1.72, 1.51, 0.99, 0.8, 0.77]}}, "r²SCAN": {"distance_along_it_angstrom": [0.0, 0.16, 0.82, 1.18, 1.61, 2.16, 2.39], "uncorrected_energy_eV": [0.0, 0.01, 0.1, 0.31, 0.93, 1.03, 1.03], "lengths_angstrom": {"Ga5–H271": [2.88, 2.88, 2.98, 3.03, 3.04, 3.28, 3.45], "In32–H271": [2.15, 2.16, 2.22, 2.42, 2.58, 2.61, 2.7], "In34–O121": [3.12, 3.0, 2.84, 2.71, 2.57, 2.43, 2.4], "O73–Al181": [2.63, 2.6, 2.23, 2.13, 2.04, 1.98, 1.97], "O121–H272": [0.97, 0.97, 0.98, 1.01, 1.36, 1.88, 2.04], "Al181–H271": [1.68, 1.68, 1.7, 1.71, 1.85, 2.07, 2.12], "H271–H272": [1.74, 1.73, 1.59, 1.37, 0.94, 0.78, 0.77]}}}, "hydrogen's_vibrations_in_r²SCAN": {"moving_atoms_with_all_others_held": ["H271", "H272"], "harmonic_modes_per_cm": {"start": [548, 709, 866, 1001, 1582, 3492], "top": [268, 407, 502, 673, 848, 3934], "end": [268, 407, 502, 673, 848, 3934]}, "zero_point_energy_to_add_eV": {"barrier": {"H": -0.097, "D": -0.069}, "reverse_barrier": {"H": 0.0, "D": 0.0}, "reaction_energy": {"H": -0.097, "D": -0.069}}}, "rates": {"about": "Estimates as (kT/h) exp(−barrier/kT), with any zero-point term above, and with no entropy or tunnelling. They are for atoms that already lie as at that end, so the supply of a reactant isn't in them. A barrier under 0.15 eV has none, nor has a path with no top between its ends, or an end that is held or that lies over a dip. The isotope ratio is from the harmonic partition functions of the modes above. An error of 0.1 eV is a factor of 18 at 125 °C, and of 6 at 400 °C.", "forward at 125 °C": {"log10_per_second": {"HSE06": -0.5, "HISS": -2.3}, "spread_in_decades": 1.8}, "forward at 400 °C": {"log10_per_second": {"HSE06": 5.2, "HISS": 4.1}, "spread_in_decades": 1.1}}, "electrons_in_HSE06": {"gap of amorphous In₃GaZn₂O₈, eV": 2.26, "start": {"iao_charges": {"H271": -0.26, "H272": 0.39, "Al181": 1.21, "Ga5": 1.09, "In32": 1.17, "O121": -0.85}}, "top": {"iao_charges": {"H271": -0.08, "H272": 0.16, "Al181": 1.32, "Ga5": 1.05, "In32": 1.21, "O121": -0.95}}, "end": {"iao_charges": {"H271": -0.03, "H272": 0.12, "Al181": 1.34, "Ga5": 1.04, "In32": 1.21, "O121": -0.96}}}, "ends_in_HSE06": {"start": [{"atom": "H271", "bonds_angstrom": {"Al181": 1.711, "In32": 2.045}, "bond_angles_degrees": [133.0]}, {"atom": "H272", "bonds_angstrom": {"O121": 0.968}}, {"atom": "Al181", "bonds_angstrom": {"H271": 1.711, "O208": 1.756, "O114": 1.769, "O194": 1.805, "O73": 2.128}}, {"atom": "Ga5", "bonds_angstrom": {"O257": 1.83, "O96": 1.844, "O89": 1.887, "O121": 1.922}, "bond_angles_degrees": [80.9, 102.0, 108.6, 109.4, 114.4, 138.8]}, {"atom": "In32", "bonds_angstrom": {"H271": 2.045, "O256": 2.079, "O209": 2.099, "O80": 2.143, "O109": 2.326, "O257": 2.335}}, {"atom": "O121", "bonds_angstrom": {"H272": 0.968, "Ga5": 1.922, "Zn48": 2.035}, "bond_angles_degrees": [104.7, 108.3, 129.7]}], "end": [{"atom": "H271", "bonds_angstrom": {"H272": 0.772}}, {"atom": "H272", "bonds_angstrom": {"H271": 0.772}}, {"atom": "Al181", "bonds_angstrom": {"O114": 1.742, "O208": 1.747, "O194": 1.767, "O73": 1.942}, "bond_angles_degrees": [81.7, 82.4, 99.0, 107.5, 136.3, 163.3]}, {"atom": "Ga5", "bonds_angstrom": {"O121": 1.848, "O96": 1.852, "O257": 1.871, "O89": 1.941}, "bond_angles_degrees": [78.3, 103.8, 110.1, 120.2, 120.5, 123.0]}, {"atom": "In32", "bonds_angstrom": {"O256": 2.048, "O80": 2.069, "O209": 2.087, "O257": 2.253, "O109": 2.35}}, {"atom": "O121", "bonds_angstrom": {"Ga5": 1.848, "Zn48": 1.948, "In34": 2.444}, "bond_angles_degrees": [89.5, 116.6, 150.3]}]}, "near_atoms_in_HSE06_angstrom": {"start": {"H272": [0.27, -0.64, 0.5], "H271": [-0.65, 0.31, -0.73], "O121": [0.51, -1.56, 0.67], "Al181": [0.32, 0.78, -2.06], "Ga5": [-0.51, -2.57, -0.62], "O256": [-2.17, -0.02, 1.57], "O114": [1.29, 2.02, -1.26], "In32": [-2.67, 0.21, -0.44], "O73": [-0.86, -0.67, -3.09], "O257": [-2.22, -2.07, -0.22], "Zn48": [2.49, -1.65, 1.11], "O231": [0.06, 1.64, 2.7], "In34": [0.46, -0.12, 3.59], "O194": [1.58, -0.3, -2.78], "Zn58": [-2.01, -2.05, 1.86], "O76": [3.21, 0.17, 1.04], "O89": [0.57, -2.85, -2.14], "In35": [-1.8, 2.23, 2.02], "O208": [-0.75, 1.82, -2.98], "Al160": [0.56, -1.62, -3.41], "O109": [-2.84, 2.44, 0.21], "O65": [-0.27, 3.73, 0.98], "O93": [3.34, -2.14, -0.58], "Al166": [-1.98, 0.62, -3.5], "O209": [-3.28, 0.8, -2.36], "O96": [-0.17, -4.36, -0.4], "Al177": [3.25, 0.13, -3.18], "O80": [-4.79, 0.48, -0.39], "O118": [-1.93, -3.81, -2.44], "Al143": [-0.34, -4.84, -2.19], "Al148": [-5.08, 1.28, -2.07]}, "top, those over 0.1 Å from the start": {"H272": [0.0, 0.0, 0.0], "H271": [-0.3, 0.64, -0.36], "O121": [0.44, -1.41, 0.92], "Al181": [0.47, 0.89, -2.21], "Ga5": [-0.39, -2.47, -0.35], "O114": [1.39, 2.09, -1.33], "In32": [-2.84, 0.15, -0.35], "O73": [-0.78, -0.49, -2.82], "Zn48": [2.37, -1.58, 1.13], "In34": [0.38, -0.3, 3.19], "O194": [1.64, -0.26, -2.89], "O76": [3.33, 0.18, 0.92], "O89": [0.52, -2.79, -2.04], "O208": [-0.75, 1.94, -2.9], "O93": [3.22, -2.13, -0.55], "Al166": [-1.97, 0.72, -3.38], "Al177": [3.32, 0.16, -3.29], "O80": [-4.88, 0.53, -0.34], "O118": [-2.02, -3.85, -2.42], "Al143": [-0.39, -4.77, -2.11]}, "end, those over 0.1 Å from the start": {"H272": [-0.12, 0.17, -0.01], "H271": [-0.35, 0.84, -0.3], "O121": [0.44, -1.43, 0.98], "Al181": [0.49, 0.91, -2.26], "Ga5": [-0.37, -2.46, -0.33], "O114": [1.38, 2.09, -1.33], "In32": [-2.85, 0.15, -0.34], "O73": [-0.77, -0.46, -2.81], "Zn48": [2.37, -1.58, 1.14], "In34": [0.37, -0.33, 3.16], "O194": [1.65, -0.25, -2.91], "O76": [3.32, 0.18, 0.92], "O89": [0.52, -2.77, -2.02], "O208": [-0.74, 1.97, -2.92], "Al160": [0.55, -1.58, -3.31], "O93": [3.22, -2.13, -0.55], "Al166": [-1.96, 0.74, -3.38], "O209": [-3.29, 0.83, -2.27], "O96": [-0.18, -4.3, -0.32], "Al177": [3.33, 0.17, -3.3], "O80": [-4.88, 0.53, -0.34], "Al143": [-0.39, -4.76, -2.1]}}, "run_times": ["r²SCAN relaxation in our DFT code (270 atoms): 64 s on 16 vCPUs (AMD EPYC).", "r²SCAN single point with a search for lower states in our DFT code, 3 runs (270 to 271 atoms): 129 to 329 s each on 16 vCPUs (AMD EPYC, Intel Xeon).", "sketches of the reaction's routes from a model of springs: 4 s on 2 vCPUs (AMD EPYC).", "searches for saddles and their ends with a learned potential, and not DFT (271 atoms): 53 s on one shared H100.", "r²SCAN single point in our DFT code, 4 runs (271 atoms): 66 to 113 s each on 16 vCPUs (AMD EPYC, Intel Xeon).", "r²SCAN relaxation of a reaction's end in our DFT code, 6 runs (271 atoms): 98 to 403 s each on 16 vCPUs (AMD EPYC, Intel Xeon).", "r²SCAN elastic band in our DFT code (271 atoms): 596 s on 16 vCPUs (Intel Xeon).", "HSE06 relaxation in our DFT code (270 atoms): 32 s on one H200.", "HSE06 single point with a search for lower states in our DFT code (270 atoms): 598 s on 32 vCPUs (AMD EPYC).", "HSE06 relaxation of a reaction's end in our DFT code, 2 runs (271 atoms): 25 to 28 s each on one H200.", "HSE06 elastic band in our DFT code (271 atoms): 97 s on one H200.", "HSE06 single point with a search for lower states in our DFT code, 3 runs (271 atoms): 36 to 43 s each on one H200.", "HISS single point with a search for lower states in our DFT code, 3 runs (271 atoms): 75 to 108 s each on one H200.", "HISS single point with a search for lower states in our DFT code (270 atoms): 909 s on 32 vCPUs (Intel Xeon).", "r²SCAN displacements of hydrogen in our DFT code, 2 runs (271 atoms): 340 to 581 s each on 16 vCPUs (AMD EPYC, Intel Xeon)."]}